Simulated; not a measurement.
{"formula": "K2BaThSe4", "space_group": "P2/m", "property": "effective masses", "method": {"name": "r²SCAN+rVV10 without spin–orbit coupling or phonons, as the bare bands' conductivity masses, averaged over each edge's carriers at 300 K", "program": "The DFT code and BoltzTraP2 26.3.1", "known_error": "We have no test on the bands of thorium, whose masses depend strongly on the functional."}, "notes": ["A carrier's mass is the harmonic mean over directions.", "The distance to the next band is the least at one k-point, among the states within 0.1 eV of the edge.", "In reality an actinide's 5f bands are much changed by spin–orbit coupling and by correlation, which are left out, so the figures for any edge that is made of them are only a rough guide.", "The remaining notes are on the crystal's structure and ground state.", "The gap in r²SCAN+rVV10 is typically 20 to 30% too narrow, by our tests."], "structure": {"cell": {"a": 7.912, "b": 4.468, "c": 7.948, "beta": 108.8}, "sites": [["K", "1a", 0, 0, 0], ["K", "1e", 0.5, 0.5, 0], ["Ba", "1f", 0, 0.5, 0.5], ["Th", "1g", 0.5, 0, 0.5], ["Se", "2m", 0.2729, 0, 0.7201], ["Se", "2n", 0.2849, 0.5, 0.2857]], "relaxed_in": "r²SCAN+rVV10", "starting_structure": "a calculated one from the Alexandria database"}, "values": {"electron_mass_mₑ": 0.79, "electron_masses_by_direction_mₑ": {"along b": 0.51, "along [101]": 0.68, "along [10−1]": 2.7}, "electron_density_of_states_mass_mₑ": 0.92, "effective_density_of_conduction_states_at_300_K_per_cm3": 2.2e+19, "conduction_bottom_at": "Γ", "distance_to_the_next_conduction_band_eV": 0.76, "hole_mass_mₑ": 1.2, "hole_masses_by_direction_mₑ": {"along b": 0.85, "at 4° from the normal to the bc plane": 0.93, "at 4° from c": 3.1}, "hole_density_of_states_mass_mₑ": 2.0, "effective_density_of_valence_states_at_300_K_per_cm3": 7.3e+19, "valence_top_at": "Γ", "distance_to_the_next_valence_band_eV": 0.04}, "ground_state": {"method": "r²SCAN+rVV10", "program": "dft", "energy_above_hull_meV_per_atom": 29, "magnetic_order": "none"}, "run_times": {"this_property": ["r²SCAN+rVV10 single point with band energies, 5 runs (8 atoms, 32 k-points): from 5 s (bands at 72 k-points) to 18 s (bands at 320 k-points) on 16 vCPUs, summing to 62 s.", "r²SCAN+rVV10 single point with band energies (8 atoms, 32 k-points, bands at 32 k-points): 11 s on 4 vCPUs (Intel Xeon).", "BoltzTraP2, band interpolation and Boltzmann transport (8 atoms, 5 bands, 615 irreducible k-points): 32 s on 4 vCPUs (AMD EPYC).", "Together these used 19 vCPU-minutes."]}}